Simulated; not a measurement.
{"defect": "Ga in place of Al", "place": "2.0 Å into the amorphous Al₂O₃ from interface 1, amorphous InGaZn₄O₇ under amorphous Al₂O₃", "stack": "amorphous Al₂O₃ on amorphous InGaZn₄O₇", "series": ["Ga on the Al site of amorphous Al₂O₃ in a stack of amorphous Al₂O₃ on amorphous InGaZn₄O₇, by its depth at interface 1, amorphous InGaZn₄O₇ under amorphous Al₂O₃"], "model": "The clean cell has 273 atoms and is 11.0 × 11.0 Å in the plane. It repeats 14 Å of amorphous InGaZn₄O₇ and 11 Å of amorphous Al₂O₃, with no vacuum. The periodic stack has 14 Å of amorphous InGaZn₄O₇ and 11 Å of amorphous Al₂O₃, with two abrupt interfaces and no hydrogen. Both glasses were melted and quenched together, with walls to keep their cations from mixing, on the learned potential NEP89, and then annealed on the learned potential PET-MAD, while a restraint kept the layers from polarising along the normal. This one was chosen from 10 that r²SCAN relaxed, by their energies, gaps, built-in fields and odd coordinations. r²SCAN aged it by keeping whichever of 490 local disturbances lowered it, and relaxed its atoms and its period at a fixed area. The disorder of so small a cell leaves a built-in field of about 0.6 V/nm in the amorphous Al₂O₃, in r²SCAN. It is one model of many possible local structures.", "method": "Plane-wave PAW DFT in our DFT code, with waves that fade out about a cutoff of 510 eV and end at 561, the one k-point (¼, ¼, ¼) and 0.01 eV of Gaussian smearing. The meta-GGA r²SCAN and the screened hybrid HSE06 each relaxed all the atoms, at a fixed lattice. The learned potential PET-MAD, which knows no charge, relaxed 52 starts near this site and proposed 10 forms. Rough neutral single points, and then the relaxed states' orbitals, suggested which charges could be stable with the Fermi level between about -0.2 and 4.1 eV on HSE06's scale below. No charge past ±4 was tried, nor past ±2 in a cell that differs from the clean one only by an O atom or an added H. r²SCAN relaxed the likeliest forms, and some that were built by rule, with the charge +2, +1, 0 or −1. In each charge that it held, it also relaxed any new form among the lowest two that another learned potential found from those forms and 32 or more distortions. That search had two rounds, whose starts and forms are counted together, repeats included. The second had more and other distortions, and handed up to twice as many forms to r²SCAN. HSE06 relaxed the lowest of them and further starts, with the charge 0 or −1. Each charge's lowest state was then solved again, in every functional, with a free spin and a search for lower electronic states. A charge counts only if it stays at the defect. Its periodic images are removed by this study's own solution of Komsa and Pasquarello's model, with a Gaussian charge and a fitted dipole between layers of calculated permittivity, lined up at the far atoms. As a check, HSE06 relaxed each state again in a cell of twice the area, without that search. A layer's band edges are calculated apart, in the same functional on a k-mesh, and lined up by the potential at its inner atoms. They are the bulk material's, and lack a thin layer's confinement, though a monolayer's are those of the lone sheet. A crystal's have r²SCAN's shift from spin–orbit coupling, which nothing else has, and a glass's lie in the tails of its bands. No energy has vibrations or temperature.", "known_errors": "Against 10 measured levels of dangling bonds at Si and SiC under SiO₂, HSE06 was 0.58 eV off on average (28% of the gap). That failed our check, as it did no better between like cases than predicting no change. On Si its +1/0 levels were on average 0.31 eV too low (28%), and its 0/−1 levels 0.13 eV too high (12%). On SiC those of a C adatom over a second-layer C, which may not be the measured centre, were 2.01 eV too high (62%). Against 46 measured levels of main-group defects in bulk crystals, placed in the middle of such stacks' channels, HSE06 gave a value for 43, and was 0.13 eV off on average (7% of the gap). That missed our marks, but beat predicting no change between like cases. Against 24 measured levels of transition metals placed likewise, HSE06 was 0.18 eV off on average (13% of the gap). That passed our check. Against 9 measured levels in insulators, which are less surely assigned, HSE06 gave a value for 7, and was 0.54 eV off on average (8% of the insulator's calculated gap), mostly too low. That missed our marks, but beat predicting no change between like cases. Against 36 measured valence offsets at insulators, HSE06 was 0.73 eV off on average (36% of their size), mostly too low. That missed our marks, but beat predicting no change between like cases. HSE06's isotropic hyperfine couplings were a median of 22% from 9 measured ones. That missed our marks, but beat predicting no change between like cases. A 4×4 k-mesh moved r²SCAN's formation energies of seven defects by up to 0.03 eV (about 1%) in a stack on Si that is 12 Å wide, and a Si vacancy's by 0.18 eV (about 5%) in one of 11 Å. The search for forms had one round unless the method says two, and it can miss a lower one, above all in a glass. After one round, a harder search put some charge over 0.1 eV lower in r²SCAN in 18 of 70 random defects, by 0.55 eV on average (19% of those formation energies) and up to 1.3. After two, a third round did so in 8 of 50 others, by 0.47 eV on average (23% of those formation energies) and up to 1.0. A state with fewer than two unpaired electrons had our DFT code's light search for lower electronic states, and its standard one lowered none of 180 such states. In 139 defects, VASP's r²SCAN levels on the same structures differed by 0.02 eV on average (0.8% of the first layer's HSE06 gap).", "notes": ["None of the other charges that were tried gave HSE06 a deep level in that range. This cell can't show a shallow level.", "The defect may have further levels in its own layer's wider gap, since a charge whose orbital lies in the bands of amorphous InGaZn₄O₇ can't be kept on it here."], "conventions": "Edges, levels and orbitals count from each functional's own valence edge of amorphous InGaZn₄O₇, where that layer comes nearest to the defect. A formation energy has the Fermi level there, and exchanges atoms with α-Ga and fcc Al. A solid element has its r²SCAN structure, a dense k-mesh, and no spin unless it's Cr, Mn, Fe, Co or Ni. A hybrid's energy for a metal is a doubtful zero, as the program often warned there of an unstable state, and its search lowered Co and Ni by 0.1 to 0.3 eV an atom. Atoms keep their numbers in the clean stack. The near atoms' places count from the defect's centre, with z across the layers. Each is at its periodic image nearest that, so a bond may cross the cell's edge. An IAO charge is an atom's charge in our DFT code's intrinsic atomic orbitals.", "the_site_in_the_clean_stack_in_HSE06": {"atoms": [{"atom": "Al192", "bonds_angstrom": ["O 1.767", "O 1.777", "O 1.796", "O 1.823"], "bond_angles_degrees": [86.4, 106.1, 106.9, 107.3, 118.4, 125.3], "iao_charge": 1.29}]}, "band_edges_eV": {"HSE06": {"amorphous InGaZn₄O₇": {"valence": 0.0, "conduction": 2.47}, "amorphous Al₂O₃": {"valence": 0.04, "conduction": 5.47}}, "HISS": {"amorphous InGaZn₄O₇": {"valence": 0.0, "conduction": 3.4}, "amorphous Al₂O₃": {"valence": -0.05, "conduction": 6.45}}, "TASK": {"amorphous InGaZn₄O₇": {"valence": 0.0, "conduction": 2.25}, "amorphous Al₂O₃": {"valence": -0.1, "conduction": 6.01}}, "r²SCAN": {"amorphous InGaZn₄O₇": {"valence": 0.0, "conduction": 1.32}, "amorphous Al₂O₃": {"valence": -0.01, "conduction": 4.37}}}, "lowest held charges as the Fermi level rises through the gap of amorphous InGaZn₄O₇": {"HSE06": ["0"], "HISS": ["0"], "TASK": ["0"], "r²SCAN": ["0"]}, "charge_states": [{"charge": "0", "formation_energy_eV": {"HSE06": 2.88, "HISS": 3.05, "r²SCAN": 2.94}, "in_HSE06": {"net_spin_moment_mu_B": 0, "atoms": [{"atom": "Ga274", "bonds_angstrom": {"O261": 1.837, "O101": 1.849, "O234": 1.858, "O269": 1.912}, "bond_angles_degrees": [84.1, 104.1, 106.1, 109.0, 120.8, 125.7], "iao_charge": 1.11}], "new_bonds_angstrom": {"O101–Ga274": 1.85, "O234–Ga274": 1.86, "O261–Ga274": 1.84, "O269–Ga274": 1.91}, "largest_move_of_a_host_atom_angstrom": {"within 5 Å": 0.09, "beyond": 0.04}, "included_correction_for_periodic_images_eV": 0.0, "near_atoms_angstrom": {"Ga274": [0.0, 0.0, 0.0], "O261": [-1.16, -1.35, 0.47], "O101": [1.71, -0.69, -0.11], "O234": [0.13, 1.55, 1.02], "O269": [0.06, -0.08, -1.91], "O87": [-2.18, 1.14, -0.23], "Al146": [1.85, -0.65, -2.08], "Al148": [-1.48, 2.28, 0.89], "Al186": [-0.47, -2.98, 0.01], "Zn48": [-0.16, 1.84, -2.42], "Zn38": [-1.52, -1.44, -2.3], "Al161": [1.74, 1.96, 1.74], "O94": [1.04, 2.89, -1.26], "Al164": [-2.72, -1.33, 1.42], "O262": [2.2, 0.48, 2.52], "O257": [2.99, 1.72, 0.49], "O104": [-0.68, -3.01, -1.71]}}, "change of HSE06's formation energy in a cell of twice the area, eV": 0.0, "higher_forms_without_the_electronic_search": {"r²SCAN": [{"eV_higher": 0.36, "net_spin_moment_mu_B": 0, "new_bonds_angstrom": {"O101–Ga274": 1.83, "Al186–O247": 1.87, "O234–Ga274": 1.88, "O261–Ga274": 1.79, "O269–Ga274": 1.93}, "broken_bonds_angstrom": {"Zn24–O247": 2.43, "Al186–O261": 2.74}}]}}], "to_add_to_HSE06's_formation_energies_eV": {"with Al from amorphous Al₂O₃ that is in equilibrium with the element O": -7.49}, "charges_tried_and_not_held": {"HSE06": {"−1": "an electron lay in the stack's own empty states, wholly or in part"}, "r²SCAN": {"+2": "a hole lay in the stack's own filled states, wholly or in part", "+1": "a hole lay in the stack's own filled states, wholly or in part", "−1": "an electron lay in the stack's own empty states, wholly or in part"}}, "agreement_of_the_functionals": {"formation_energies_of_one_sign": "1 of 1"}, "run_times": ["r²SCAN relaxation in our DFT code, 6 runs (273 atoms): 41 to 711 s each on 16 vCPUs (AMD EPYC, Intel Xeon).", "search of the defect's forms with the learned potential PET-MAD, 2 runs (273 atoms): 284 to 411 s each on 16 vCPUs (AMD EPYC).", "r²SCAN single point with a search for lower states in our DFT code, 2 runs (273 atoms): 156 to 216 s each on 16 vCPUs (AMD EPYC, Intel Xeon).", "r²SCAN rough single points on the proposed forms in our DFT code, 2 runs (273 atoms): 66 to 199 s each on 16 vCPUs (Intel Xeon).", "relaxations with a learned potential, and not DFT, 2 runs (273 atoms): 7 to 9 s each on one shared H100.", "HSE06 relaxation in our DFT code, 2 runs (273 atoms): 372 to 400 s each on 16 vCPUs (AMD EPYC).", "HSE06 single point with a search for lower states in our DFT code (273 atoms): 607 s on 32 vCPUs (AMD EPYC).", "HSE06 relaxation in our DFT code (273 atoms): 608 s on 32 vCPUs (AMD EPYC).", "HSE06 single point with a search for lower states in our DFT code (273 atoms): 39 s on one H100.", "HISS single point with a search for lower states in our DFT code (273 atoms): 68 s on one H100.", "HISS single point with a search for lower states in our DFT code (273 atoms): 625 s on 32 vCPUs (AMD EPYC).", "TASK single point with a search for lower states in our DFT code (273 atoms): 13 s on one H100.", "TASK single point with a search for lower states in our DFT code (273 atoms): 135 s on 16 vCPUs (AMD EPYC).", "HSE06 relaxation in our DFT code (546 atoms): 30 s on one H200.", "HSE06 relaxation in our DFT code (546 atoms): 42 s on one H100."]}